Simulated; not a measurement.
{"formula": "Zr2VAu", "space_group": "P4/mmm", "property": "plasma frequency and Fermi velocity", "method": {"name": "r²SCAN", "program": "The DFT code and BoltzTraP2 26.3.1", "known_error": "In our tests on 28 metals, its plasma frequencies missed the measured ones by 13% in the median and were mostly too high, most of all in the magnets Fe and FeSn, at 1.7 and 2.6 times the measured."}, "notes": ["BoltzTraP2 interpolated the bands from 330 irreducible k-points. The sums over the Fermi surface are at 300 K, without spin–orbit coupling. The plasma frequency is Drude's, unscreened. All electrons are taken to have one mean free path λ, which isn't calculated. Correlations that make electrons heavier are left out.", "These are the figures of the magnetic order that is given, and can change much with that order.", "The remaining notes are on the crystal's structure and ground state.", "r²SCAN can give a metal moments that are too large, or that the real one lacks, and can choose the wrong order."], "structure": {"cell": {"a": 3.419, "c": 6.631}, "sites": [["Zr", "2g", 0, 0, 0.2414], ["V", "1c", 0.5, 0.5, 0], ["Au", "1d", 0.5, 0.5, 0.5]], "relaxed_in": "r²SCAN", "starting_structure": "a calculated one from the Alexandria database"}, "values": {"plasma_frequency_eV": 3.19, "rms_fermi_velocity_1e5_m_per_s": 3.13, "resistivity_times_mean_free_path_1e-16_ohm_m2": 16.1, "lowest_plasma_frequency_eV": 2.99, "highest_plasma_frequency_eV": 3.29, "resistivity_times_mean_free_path_along_best_axis_1e-16_ohm_m2": 14.9, "resistivity_times_mean_free_path_along_worst_axis_1e-16_ohm_m2": 19.4}, "ground_state": {"method": "r²SCAN", "program": "dft", "energy_above_hull_meV_per_atom": 41, "magnetic_order": "antiferromagnetic"}, "notes_on_the_results": {"notes": ["The plasma frequency is 3.29 eV in the ab plane and 2.99 along c, with a root mean square of 3.19. On their own k-mesh, these sums have 0.77 states per eV and atom at the Fermi level.", "The resistivity times λ is 14.9 × 10⁻¹⁶ Ω m² in the ab plane and 19.4 along c, with a harmonic mean of 16.1."]}, "run_times": {"this_property": ["r²SCAN single point with band energies, 5 runs (8 atoms, 1,350 k-points, spin-polarised): from 20 s (bands at 320 k-points) to 49 s (bands at 330 k-points) on 16 vCPUs, summing to 2.7 min.", "BoltzTraP2, band interpolation and Boltzmann transport, 3 runs (8 atoms, 14 bands): from 6 s (63 irreducible k-points) to 9 s (330 irreducible k-points) on 4 vCPUs (AMD EPYC), summing to 21 s.", "Together these used 44 vCPU-minutes."]}}